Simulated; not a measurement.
{"formula": "Cs2Te2", "space_group": "Pbam", "property": "point defect", "of": {"defect": "F on Te's site"}, "method": {"name": "DD-RSH-CAM supercell at one k-point, with the atoms held where r²SCAN+rVV10 left them after a search in PBEsol, and corrected for its size", "program": "VASP 6.6.1, with our DFT code for the band gap and the permittivities, and pydefect 0.10.1 for the correction", "known_error": "Seventeen donors' levels were 0.19 eV from measured ones on average, but the six deeper than 0.1 eV were 0.4 off and the worst 1.7."}, "notes": ["Charges from +1 to −1 were calculated, in a supercell of 48 atoms whose images lie 12.1 Å apart. There, at one mean-value k-point, away from Γ, VASP relaxed eleven defect structures with PBEsol, and then, with r²SCAN+rVV10, the best at each charge that the defect held. A relaxation stops, often at its first step in the second functional, once it is predicted to gain under 4 meV more in the first or 8 meV in the second, and that gain is counted. One that runs out of steps may have up to 50 meV left. The size correction (after Kumagai and Oba) uses a static permittivity of 6.8 to 9.4 by axis.", "VASP then ran DD-RSH-CAM on four of the defect's structures and on the perfect cell, with the atoms held. Those are the states that were stable in r²SCAN or might become so, and the hybrid hasn't tested any other charge. The valence-band top is the perfect cell's highest level, moved by r²SCAN's step from its k-point to the true top, and the gap of 2.4 eV is DD-RSH-CAM's by our DFT code. These values leave out spin–orbit coupling, which narrows the ground state's gap by 0.06 eV. DD-RSH-CAM's share of exact exchange falls from 100% at short range to 20% at long range, which is the inverse of the crystal's electronic permittivity, and is half way between at 0.4 Å.", "Only the nearest neighbours are listed, so longer bonds may be left out.", "The remaining notes are on the crystal's structure and ground state.", "The gap in r²SCAN+rVV10 is typically 20 to 30% too narrow, by our tests."], "caution": "Some of these results are doubtful; see the notes after them.", "structure": {"cell": {"a": 6.075, "b": 11.538, "c": 4.993}, "sites": [["Cs", "4g", 0.1645, 0.1379, 0], ["Te", "4h", 0.1374, 0.4024, 0.5]], "relaxed_in": "r²SCAN+rVV10", "starting_structure": "a calculated one from the Materials Project"}, "values": {"host_band_gap_eV": 2.42, "stable_charges": [1, 0, -1], "transition_levels": [{"charges": "+1/0", "above_valence_band_eV": 0.78, "below_conduction_band_eV": 1.64}, {"charges": "0/-1", "above_valence_band_eV": 0.88, "below_conduction_band_eV": 1.54}]}, "ground_state": {"method": "r²SCAN+rVV10", "program": "our DFT code", "energy_above_hull_meV_per_atom": 0, "magnetic_order": "none"}, "notes_on_the_results": {"notes": ["As the Fermi level rises through the gap, the defect's charge goes from +1 to 0, then −1. (+1/0) lies 0.78 eV above the valence-band top and 1.64 eV below the conduction-band bottom. (0/−1) lies 0.88 eV above the valence-band top and 1.54 eV below the conduction-band bottom.", "Counting from the valence-band top, the study from r²SCAN+rVV10's energies, in HSE06's gap of 1.8 eV, has (+1/0) unsettled at 0.04 eV; (0/−1) at 0.79 eV. That puts (0/−1) 1.04 eV below HSE06's conduction-band bottom. That study's energy at a charge of 0 isn't plain r²SCAN's, whose self-interaction tends to spread a carrier. The trapped hole's energy is taken from its orbital, as calculated in the same structure without that carrier.", "At a charge of +1, it has 4 Cs at 2.86 to 3.07 Å and 1 Te at 3.06 Å, where Te had 1 Te at 2.80 Å (of which 1 Te is now 4.79 Å away), and lies 1.7 Å off the site, and one Te atom has moved 1.1 Å away from the defect's site. At a charge of 0, with one unpaired electron and 91% of the atoms' spin on two Te, it has 4 Cs at 2.88 to 2.94 Å and 1 Te at 2.95 Å, where Te had 1 Te at 2.80 Å (of which 1 Te is now 4.54 Å away), and lies 1.8 Å off the site. At a charge of −1, it has 1 Te at 2.84 Å and 4 Cs at 2.87 to 2.90 Å, where Te had 1 Te at 2.80 Å (of which 1 Te is now 4.16 Å away), and lies 1.9 Å off the site.", "With self-interaction taken out, the study in r²SCAN traps a hole 0.79 eV from the valence-band top, at a charge of 0. Methods can differ by half an eV or more on such a carrier, even on one structure.", "The charge 0 is stable by only 0.05 eV, which is within this method's error, so it may not be stable at all.", "The remaining notes are on the crystal's structure and ground state.", "Only estimates put some other structures of this formula higher, so one may still be lower. They rest on stored DFT results in our DFT code's r²SCAN and VASP's r²SCAN, shifted by a fit to the scale of our DFT code's r²SCAN+rVV10. Only the shift depends on structures that a learned potential relaxed."]}, "run_times": {"this_property": ["Our DFT code, r²SCAN DFPT permittivity and Born charges with their ground state (8 atoms, 64 k-points, further k-points of its own for the field's response): 33 s on 16 vCPUs (AMD EPYC).", "Our DFT code, RPA@r²SCAN dielectric matrix at one q-point with its ground state (8 atoms, 2 k-points, 1,460 empty bands, 150 eV screening cutoff): 77 s on 16 vCPUs (Intel Xeon).", "Our DFT code, DD-RSH-CAM single point (8 atoms, 64 k-points): 45 s on 32 vCPUs (AMD EPYC).", "Our DFT code, DD-RSH-CAM's screened stand-in single point with band energies (8 atoms, 64 k-points, bands at 3 k-points): 64 s on 32 vCPUs (AMD EPYC).", "Our DFT code, r²SCAN single point, 2 runs (8 atoms): 5 s (24 k-points) and 7 s (120 k-points) on 4 vCPUs (AMD EPYC 9R45).", "Our DFT code, r²SCAN single point with band energies, 4 runs (8 atoms): from 5 s (24 k-points, bands at 17 k-points) to 22 s (24 k-points, bands at 71 k-points) on 4 vCPUs, summing to 65 s.", "Our DFT code, HSE06 single point with band energies (8 atoms, 64 k-points, bands at 3 k-points): 1.8 min on 32 vCPUs (AMD EPYC).", "Our DFT code, r²SCAN DFPT Γ-point phonons, permittivity and Born charges with their ground state (8 atoms, 64 k-points, further k-points of its own for the field's response): 3.8 min on 4 vCPUs (Intel Xeon 6975P-C).", "pydefect, finite-size charge corrections, 22 runs: 2 to 4 s each on 4 vCPUs, summing to 54 s.", "Its runs, timed or not, include those on the perfect crystal, and the semilocal search for the defect's structures."]}}